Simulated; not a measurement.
{"formula": "Ba5Nb2O10", "space_group": "Cmc2_1", "property": "Seebeck coefficient against doping and temperature", "of": {"carriers": "holes"}, "method": {"name": "Boltzmann equation at a constant relaxation time, on HSE06's bands with spin–orbit coupling, as our own script fitted them to its levels and r²SCAN's", "program": "The DFT code and BoltzTraP2 26.3.1", "known_error": "In our only tests with gaps over 1 eV in r²SCAN, on three oxides and TiCoSb, whose gaps reach 2.2 eV, it fell short of all 14 measured coefficients, typically by a third. Our checks add no k-points between the lines that a note describes, so a value can occasionally be off by several times what they show, above all where many bands cross near an edge, as in a supercell."}, "notes": ["Each mass is that of one parabolic band with as many holes and the same conductivity or Seebeck coefficient.", "The values without an axis are for grains of all orientations side by side.", "While one sign of carrier conducts, the coefficient depends on how the relaxation time changes with energy, and not on its length. The second set of values has scattering in proportion to the density of states, which in doped crystals missed measurements by more, nearly always falling short, and sometimes had the wrong sign.", "The highest power factor is sought among the dopings of 10¹⁷ to 10²¹ per cm³ that give the coefficient the carriers' own sign, and leave the Fermi level within 0.5 eV of the gap.", "Doping only moves the Fermi level in the static crystal's bands, which is crude at 10²¹ per cm³. Phonon drag and polarons are left out, and whether the crystal can be so doped or so heated isn't calculated.", "The remaining notes are on the crystal's structure and ground state.", "In a wide-gap oxide of Ti, V, Nb, Ta, Mo or W, the gap in r²SCAN is typically 0 to 15% below the measured edge of absorption, by our tests."], "caution": "Some of these results are doubtful; see the notes after them.", "values": {"net_doping_per_cm3": [1e+18, 1e+19, 1e+20, 1e+21], "seebeck_coefficient_microvolt_per_K": {"300 K": [781, 582, 384, 186], "600 K": [849, 650, 452, 256], "900 K": [885, 686, 488, 290]}, "seebeck_coefficient_with_scattering_by_density_of_states_microvolt_per_K": {"300 K": [774, 576, 379, 189], "600 K": [911, 713, 515, 324], "900 K": [953, 755, 556, 359]}, "seebeck_coefficient_by_axis_microvolt_per_K": {"a": {"300 K": [779, 581, 383, 189], "600 K": [913, 714, 517, 326], "900 K": [949, 751, 552, 354]}, "b": {"300 K": [856, 657, 460, 268], "600 K": [881, 683, 484, 283], "900 K": [888, 689, 491, 289]}, "c": {"300 K": [null, null, null, null], "600 K": [null, null, null, null], "900 K": [null, null, null, null]}}, "conductivity_over_relaxation_time_1e18_per_ohm_m_s": {"300 K": [null, null, null, null], "600 K": [null, null, null, null], "900 K": [null, null, null, null]}, "conductivity_over_relaxation_time_by_axis_1e18_per_ohm_m_s": {"a": {"300 K": [0.00078, 0.0078, 0.076, 0.66], "600 K": [0.00064, 0.0064, 0.064, 0.63], "900 K": [0.00076, 0.0076, 0.076, 0.78]}, "b": {"300 K": [0.00033, 0.0033, 0.033, 0.33], "600 K": [0.00035, 0.0035, 0.035, 0.35], "900 K": [0.00033, 0.0033, 0.033, 0.32]}, "c": {"300 K": [null, null, null, null], "600 K": [null, null, null, null], "900 K": [null, null, null, null]}}, "fermi_level_below_the_valence_band_top_eV": {"300 K": [-0.19, -0.14, -0.08, -0.01], "600 K": [-0.43, -0.31, -0.19, -0.07], "900 K": [-0.67, -0.5, -0.32, -0.13]}, "conductivity_mass_in_electron_masses": {"300 K": [null, null, null, null], "600 K": [null, null, null, null], "900 K": [null, null, null, null]}, "seebeck_mass_in_electron_masses": {"300 K": [9.2, 9.2, 9.2, 8.5], "600 K": [7.8, 7.8, 7.8, 7.7], "900 K": [6.9, 6.9, 6.9, 6.8]}, "highest_power_factor_over_relaxation_time_1e10_W_per_m_K2_s": {"300 K": null, "600 K": null, "900 K": null}, "doping_at_that_power_factor_per_cm3": {"300 K": null, "600 K": null, "900 K": null}, "seebeck_coefficient_at_that_power_factor_microvolt_per_K": {"300 K": null, "600 K": null, "900 K": null}, "gap_of_these_bands_eV": 4.16}, "structure": {"cell": {"a": 6.045, "b": 10.603, "c": 18.197}, "sites": [["Ba", "4a", 0, 0.0038, 0], ["Ba", "4a", 0, 0.0047, 0.2302], ["Ba", "4a", 0, 0.3111, 0.3874], ["Ba", "4a", 0, 0.3245, 0.6139], ["Ba", "4a", 0, 0.3477, 0.8425], ["Nb", "4a", 0, 0.3356, 0.0355], ["Nb", "4a", 0, 0.3407, 0.1967], ["O", "4a", 0, 0.071, 0.366], ["O", "4a", 0, 0.193, 0.1272], ["O", "4a", 0, 0.4769, 0.9734], ["O", "4a", 0, 0.4874, 0.7332], ["O", "8b", 0.2218, 0.407, 0.1109], ["O", "8b", 0.2289, 0.2373, 0.9904], ["O", "8b", 0.2398, 0.2847, 0.2549]], "relaxed_in": "r²SCAN", "starting_structure": "a calculated one from the Alexandria database"}, "ground_state": {"method": "r²SCAN", "program": "dft", "energy_above_hull_meV_per_atom": 17, "magnetic_order": "none"}, "notes_on_the_results": {"notes": ["The holes are so heavy that they may hop rather than move in bands, which the calculation assumes.", "The bands are r²SCAN's, corrected by a fit to HSE06's own levels at 34 k-points. Near the edges the fit misses a point that is left out of it by about 6 meV, on average.", "The bands have a gap of 4.16 eV, against a gap of 3.20 eV in r²SCAN with spin–orbit coupling.", "The sums count the calculated bands' states within 1.2 eV of the band edges, with BoltzTraP2's limit on the Fermi function's argument (fd._FD_XMAX) set to 60. For the second set, our script finds the mean squared velocity at each energy in bins of 0.005 meV, on up to eight randomly shifted k-meshes.", "BoltzTraP2 interpolated the bands from 261 k-points that symmetry leaves distinct, and misses further points near the edges by about 2 meV. The crystal's lattice planes lie up to 18.2 Å apart, so each k-point near a band edge was put on a line of 16 across the zone, at right angles to those planes. As a check, the sums were repeated with lines of half as many, and with a Fourier series that is smoother from one line to the next, each time with other random shifts. That changes the given tables of Seebeck coefficients and conductivities by 3% or less, with a coefficient's size taken as at least 86 μV/K and at most 500. Any that it changes by over 5%, or doesn't give, is null, as is an axis's coefficient wherever its conductivity is. So is any mass or power factor that rests on one, or itself changes by over 10%, or whose best doping isn't settled."]}, "run_times": {"this_property": ["r²SCAN+SOC single point with band energies, 6 runs (34 atoms, 24 k-points): from 36 s (bands at 4 k-points) to 2.0 min (bands at 21 k-points) on 16 vCPUs, summing to 7.4 min.", "Gaussian-process model of a hybrid's correction to the bands, 3 runs: 1 to 2 s each on 4 vCPUs (Intel Xeon), summing to 4 s.", "HSE06+SOC single point with band energies, 5 runs (34 atoms, 9 k-points, bands at 6 k-points, light settings): 2.6 to 7.4 min each on 32 vCPUs, summing to 20 min.", "r²SCAN+SOC single point with band energies, 4 runs (34 atoms, 24 k-points): from 4.5 min (bands at 52 k-points) to 20 min (bands at 53 k-points) on 16 vCPUs (Intel Xeon), summing to 45 min.", "BoltzTraP2, band interpolation and Boltzmann transport, 3 runs (34 atoms, 66 bands): from 61 s (140 irreducible k-points) to 1.9 min (261 irreducible k-points) on 4 vCPUs (AMD EPYC), summing to 4.7 min.", "Together these used 25 vCPU-hours."]}}